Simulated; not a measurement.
{"material": "amorphous Zn₀.₆Ti₀.₄O₁.₄ on GaN", "family": "amorphous insulators on GaN and silicon carbide", "design": {"channel": "GaN", "host": "Zn", "guest": "Ti", "share": 0.4, "nitrogen": 0}, "what": "one cell of amorphous Zn₀.₆Ti₀.₄O₁.₄", "formula": "Ti20Zn30O70", "method": "Quenched from the melt with the learned potential PET-MAD, which also gave the vibrations, and relaxed with its cell in r²SCAN (our DFT code). The gap with vibrations is from one snapshot, so its difference from the gap at rest is noisy. A gap is at Γ. It passes over one filled level for every 20 anions, and up to as many empty ones that are spread over fewer than ten atoms. The optical permittivity is from r²SCAN in VASP.", "check_against_measurements": {"summary": "Barriers for holes were compared with 18 photoemission values from three groups, mostly of simple oxides on GaN. A change of insulator within one group's values was 0.63 eV off, against 1.03 eV for predicting no change, but among the metal oxides alone it was hardly better than predicting no change. Barriers for electrons failed the same check (1.6 eV off, no better than no change), and oxynitrides, the interface's own dipole and the other properties are unchecked.", "properties": {"barrier for holes": {"bar": "missed, with an error in a change of 0.63 eV, where 0.5 was allowed and predicting no change gives 1.03", "least_change_taken_as_resolved": "0.65 eV"}}, "failed": {"barrier for electrons": "an error in a change of 1.63 eV, against a bar of 0.50 and 1.60 for predicting no change"}}, "known_limit": "Against 12 measured cases on GaN and SiC, ten of this method's conduction edges were within about 0.8 eV, as often high as low. MgO's was about 3 eV too low, and that of an oxide of Al and Ti 1.5 eV too high. So a change in the barrier for electrons between insulators was no better than predicting none.", "caveats": ["By our own rule, a cell is partly crystallised if its cations' strongest Bragg peak is over half a perfect crystal's. Glassy ones have 0.15 to 0.4 of it, and some lie between.", "The hybrid's gaps of these glasses can miss those of real films by about 2 eV either way. Silica's is 9.9 eV against a measured 8.9 (Afanas'ev and Stesmans, 2000), and MgO's barriers on GaN are 2.3 eV for holes and 0.1 for electrons, against a measured 1.2 and 2.8 (Supardan and colleagues, 2019)."], "quench_ps": 15.6, "partly_crystallised": false, "density_g_cm3": 4.446, "optical_permittivity_zz": 4.174, "gap_ev": {"r2scan": 3.262, "hse06": 4.518, "dielectric_dependent_pbe0": 5.177, "dielectric_dependent_pbe0_with_vibrations": 4.951}, "cations": {"Ti": {"anions_around": 5.25, "median_bond_angstrom": 1.891}, "Zn": {"anions_around": 4.233, "median_bond_angstrom": 1.983}}, "largest_force_left_ev_angstrom": 0.042, "structure_from_learned_potential": {"lattice_angstrom": [[11.452, 0.0, 0.0], [0.0, 11.452, 0.0], [0.0, 0.0, 11.452]], "sites_fractional": [["O", 0.8688, 0.636, 0.5754], ["Ti", 0.3925, 0.1168, 0.232], ["O", 0.6238, 0.308, 0.3001], ["O", 0.4512, 0.9343, 0.4394], ["Ti", 0.1409, 0.0135, 0.1638], ["O", 0.6651, 0.5925, 0.7355], ["Ti", 0.9131, 0.383, 0.8724], ["Zn", 0.2425, 0.277, 0.3915], ["O", 0.3618, 0.3112, 0.2501], ["Ti", 0.8568, 0.4805, 0.58], ["O", 0.6673, 0.2016, 0.0598], ["O", 0.1277, 0.8333, 0.694], ["O", 0.9448, 0.6747, 0.7994], ["Zn", 0.6017, 0.3393, 0.476], ["O", 0.7681, 0.0154, 0.9339], ["O", 0.8861, 0.2292, 0.9019], ["O", 0.2509, 0.3998, 0.505], ["O", 0.0648, 0.4382, 0.8718], ["Zn", 0.9174, 0.2874, 0.4314], ["Zn", 0.0912, 0.5953, 0.8004], ["O", 0.1586, 0.7233, 0.9005], ["O", 0.0899, 0.7035, 0.4869], ["O", 0.9963, 0.9273, 0.5069], ["O", 0.5853, 0.889, 0.8009], ["O", 0.7571, 0.7788, 0.9072], ["Ti", 0.0566, 0.0846, 0.4638], ["Zn", 0.9651, 0.775, 0.6494], ["Zn", 0.7988, 0.6029, 0.8337], ["Ti", 0.4908, 0.4128, 0.2607], ["Ti", 0.1608, 0.7349, 0.0872], ["O", 0.3957, 0.0615, 0.6723], ["Zn", 0.721, 0.7121, 0.6196], ["O", 0.1722, 0.5658, 0.0912], ["Ti", 0.4976, 0.2751, 0.9901], ["Zn", 0.4744, 0.5947, 0.4967], ["O", 0.5527, 0.0999, 0.2577], ["O", 0.5788, 0.1918, 0.5388], ["Zn", 0.1095, 0.5296, 0.4827], ["O", 0.3357, 0.7161, 0.0352], ["Zn", 0.7224, 0.1795, 0.8828], ["O", 0.337, 0.3659, 0.999], ["O", 0.2041, 0.7624, 0.249], ["O", 0.4923, 0.6919, 0.86], ["Zn", 0.7957, 0.9101, 0.3013], ["O", 0.5589, 0.2066, 0.852], ["Zn", 0.9352, 0.0691, 0.9572], ["O", 0.6018, 0.6952, 0.512], ["Zn", 0.5673, 0.0739, 0.426], ["O", 0.8139, 0.48, 0.9567], ["Ti", 0.7352, 0.9361, 0.791], ["Zn", 0.6564, 0.4824, 0.0151], ["O", 0.1675, 0.0624, 0.824], ["O", 0.334, 0.6838, 0.4485], ["O", 0.6094, 0.6463, 0.0473], ["O", 0.7192, 0.072, 0.7098], ["Zn", 0.9921, 0.2176, 0.2064], ["Zn", 0.5922, 0.8334, 0.4342], ["O", 0.4864, 0.766, 0.2887], ["O", 0.0086, 0.0814, 0.1082], ["O", 0.0758, 0.2211, 0.3626], ["O", 0.4346, 0.158, 0.0675], ["O", 0.1713, 0.9025, 0.0473], ["Ti", 0.5963, 0.6731, 0.2073], ["Zn", 0.8782, 0.6902, 0.2068], ["O", 0.7565, 0.4137, 0.4744], ["O", 0.4149, 0.5528, 0.2071], ["O", 0.8431, 0.2723, 0.2674], ["Zn", 0.4243, 0.9138, 0.7455], ["Zn", 0.2848, 0.6054, 0.3022], ["O", 0.8571, 0.4163, 0.7295], ["Ti", 0.6016, 0.7766, 0.9432], ["Zn", 0.3737, 0.8949, 0.0515], ["Ti", 0.6991, 0.1898, 0.2134], ["O", 0.9106, 0.5265, 0.2278], ["O", 0.9856, 0.4224, 0.5124], ["O", 0.9987, 0.7263, 0.0852], ["O", 0.9892, 0.9251, 0.8849], ["Zn", 0.3231, 0.0326, 0.5174], ["O", 0.8094, 0.8559, 0.6675], ["O", 0.1493, 0.5045, 0.3177], ["Ti", 0.2282, 0.7532, 0.5852], ["Zn", 0.933, 0.7765, 0.9377], ["O", 0.2663, 0.3198, 0.7354], ["Ti", 0.3549, 0.8396, 0.3467], ["Zn", 0.7753, 0.4363, 0.2975], ["O", 0.3443, 0.9534, 0.2158], ["O", 0.1714, 0.1156, 0.5632], ["O", 0.7693, 0.0422, 0.2035], ["Zn", 0.3507, 0.5352, 0.0505], ["O", 0.3245, 0.8868, 0.881], ["O", 0.0791, 0.3449, 0.1332], ["O", 0.3409, 0.1363, 0.3827], ["O", 0.9113, 0.1386, 0.5113], ["O", 0.9343, 0.8114, 0.3108], ["O", 0.4451, 0.4963, 0.6429], ["O", 0.2367, 0.8776, 0.4734], ["O", 0.7036, 0.9594, 0.4378], ["Ti", 0.0631, 0.8373, 0.3957], ["Ti", 0.3191, 0.7108, 0.8677], ["Ti", 0.1472, 0.915, 0.8472], ["Zn", 0.6657, 0.0059, 0.0729], ["O", 0.1823, 0.5775, 0.6508], ["O", 0.4866, 0.4491, 0.4159], ["O", 0.5497, 0.888, 0.0443], ["O", 0.323, 0.5481, 0.8412], ["O", 0.2303, 0.1395, 0.1581], ["O", 0.5485, 0.4374, 0.8813], ["O", 0.3467, 0.7593, 0.693], ["Ti", 0.2888, 0.4492, 0.6448], ["Ti", 0.5172, 0.5469, 0.7813], ["O", 0.1015, 0.9893, 0.3205], ["O", 0.5474, 0.3872, 0.0987], ["Ti", 0.0635, 0.4919, 0.1867], ["Zn", 0.2258, 0.3954, 0.881], ["Zn", 0.5462, 0.1494, 0.6941], ["Zn", 0.2497, 0.1535, 0.7141], ["Zn", 0.2439, 0.3018, 0.1222], ["Zn", 0.8031, 0.0187, 0.5631], ["O", 0.7244, 0.7648, 0.2251], ["O", 0.6451, 0.5367, 0.2594]]}, "structure_after_r2scan": {"lattice_angstrom": [[11.277, -0.108, 0.092], [-0.108, 11.608, -0.295], [0.092, -0.295, 11.532]], "sites_fractional": [["O", 0.8652, 0.6336, 0.5792], ["Ti", 0.4003, 0.1258, 0.2298], ["O", 0.6264, 0.3181, 0.2929], ["O", 0.455, 0.9438, 0.4324], ["Ti", 0.1317, 0.0176, 0.1663], ["O", 0.6664, 0.5828, 0.7304], ["Ti", 0.9096, 0.3808, 0.8655], ["Zn", 0.2461, 0.2757, 0.3843], ["O", 0.3649, 0.3089, 0.2461], ["Ti", 0.8476, 0.4809, 0.5812], ["O", 0.6943, 0.1951, 0.0712], ["O", 0.1273, 0.8379, 0.6972], ["O", 0.9442, 0.6733, 0.8022], ["Zn", 0.5897, 0.3395, 0.4696], ["O", 0.7712, 0.0175, 0.9282], ["O", 0.891, 0.2287, 0.8963], ["O", 0.2418, 0.3966, 0.4993], ["O", 0.0608, 0.4395, 0.8733], ["Zn", 0.9259, 0.2824, 0.4366], ["Zn", 0.0873, 0.591, 0.8045], ["O", 0.1571, 0.7246, 0.9029], ["O", 0.0834, 0.7094, 0.4987], ["O", 0.9962, 0.9348, 0.5086], ["O", 0.5828, 0.8854, 0.8049], ["O", 0.7563, 0.7761, 0.9084], ["Ti", 0.061, 0.0864, 0.4626], ["Zn", 0.9691, 0.7647, 0.6555], ["Zn", 0.796, 0.6012, 0.8347], ["Ti", 0.4945, 0.4167, 0.2547], ["Ti", 0.1623, 0.7367, 0.0849], ["O", 0.3994, 0.0599, 0.6747], ["Zn", 0.7177, 0.709, 0.6229], ["O", 0.17, 0.5701, 0.0899], ["Ti", 0.4842, 0.2776, 0.9827], ["Zn", 0.4723, 0.5906, 0.506], ["O", 0.5587, 0.1074, 0.2638], ["O", 0.5722, 0.1984, 0.5376], ["Zn", 0.1087, 0.5341, 0.4835], ["O", 0.3363, 0.7257, 0.0314], ["Zn", 0.7238, 0.1812, 0.8975], ["O", 0.3304, 0.3548, 0.9921], ["O", 0.2154, 0.7622, 0.2516], ["O", 0.4921, 0.6897, 0.8538], ["Zn", 0.7965, 0.9064, 0.3007], ["O", 0.5644, 0.2072, 0.8538], ["Zn", 0.9431, 0.076, 0.9511], ["O", 0.5862, 0.7072, 0.5289], ["Zn", 0.5801, 0.0729, 0.427], ["O", 0.8104, 0.4804, 0.9504], ["Ti", 0.7329, 0.9377, 0.7867], ["Zn", 0.6518, 0.4829, 0.0102], ["O", 0.1663, 0.0663, 0.8287], ["O", 0.3176, 0.6534, 0.468], ["O", 0.6013, 0.6458, 0.0429], ["O", 0.7134, 0.0622, 0.7014], ["Zn", 0.9925, 0.2235, 0.2075], ["Zn", 0.5837, 0.8355, 0.4455], ["O", 0.475, 0.7582, 0.2944], ["O", 0.0041, 0.0855, 0.1085], ["O", 0.0804, 0.2139, 0.3604], ["O", 0.4432, 0.1579, 0.0666], ["O", 0.174, 0.9022, 0.0607], ["Ti", 0.5897, 0.6712, 0.203], ["Zn", 0.8768, 0.6869, 0.2061], ["O", 0.739, 0.4287, 0.4767], ["O", 0.4142, 0.5489, 0.1952], ["O", 0.8479, 0.2753, 0.2824], ["Zn", 0.425, 0.9165, 0.7455], ["Zn", 0.2915, 0.6103, 0.3017], ["O", 0.8573, 0.4096, 0.7234], ["Ti", 0.6005, 0.7763, 0.9435], ["Zn", 0.3758, 0.9038, 0.0453], ["Ti", 0.7085, 0.1882, 0.2209], ["O", 0.9073, 0.5263, 0.2253], ["O", 0.9778, 0.4277, 0.5045], ["O", 0.9971, 0.7295, 0.0859], ["O", 0.993, 0.9244, 0.8941], ["Zn", 0.3333, 0.0408, 0.5159], ["O", 0.8147, 0.852, 0.6697], ["O", 0.1464, 0.515, 0.3168], ["Ti", 0.2357, 0.7488, 0.5765], ["Zn", 0.9328, 0.779, 0.9415], ["O", 0.2599, 0.3188, 0.7293], ["Ti", 0.3529, 0.8562, 0.3276], ["Zn", 0.7727, 0.4408, 0.3037], ["O", 0.3588, 0.959, 0.2108], ["O", 0.1779, 0.1141, 0.5623], ["O", 0.7746, 0.0378, 0.2119], ["Zn", 0.3483, 0.5427, 0.0391], ["O", 0.3232, 0.8902, 0.8818], ["O", 0.0823, 0.3452, 0.1354], ["O", 0.3433, 0.139, 0.3796], ["O", 0.9146, 0.1396, 0.5137], ["O", 0.9345, 0.8061, 0.3174], ["O", 0.4385, 0.4917, 0.6434], ["O", 0.2448, 0.87, 0.4691], ["O", 0.7064, 0.9542, 0.4413], ["Ti", 0.064, 0.8373, 0.4024], ["Ti", 0.318, 0.7133, 0.8624], ["Ti", 0.1484, 0.9173, 0.842], ["Zn", 0.6798, 0.0035, 0.0749], ["O", 0.1756, 0.5704, 0.6559], ["O", 0.4817, 0.4535, 0.4089], ["O", 0.5547, 0.8908, 0.0465], ["O", 0.3196, 0.5478, 0.8557], ["O", 0.2337, 0.1354, 0.1587], ["O", 0.5405, 0.437, 0.8788], ["O", 0.3444, 0.758, 0.6966], ["Ti", 0.2785, 0.4438, 0.6399], ["Ti", 0.5153, 0.5415, 0.7802], ["O", 0.1063, 0.9836, 0.3225], ["O", 0.5515, 0.3787, 0.0906], ["Ti", 0.0637, 0.4938, 0.1865], ["Zn", 0.2224, 0.3955, 0.878], ["Zn", 0.5553, 0.1501, 0.6917], ["Zn", 0.2482, 0.1514, 0.717], ["Zn", 0.2446, 0.2945, 0.1205], ["Zn", 0.8175, 0.0067, 0.5629], ["O", 0.7209, 0.7626, 0.2237], ["O", 0.6429, 0.5392, 0.2502]]}, "run_times": ["r²SCAN and HSE06 on the channel's crystal in our DFT code (4 atoms): 11 s on 16 vCPUs (Intel Xeon).", "melt, quench and vibrations of the glass with PET-MAD, 6 runs (120 atoms): 2,623 to 2,769 s each on 4 vCPUs (AMD EPYC).", "r²SCAN relaxation of the glass in our DFT code, 6 runs (120 atoms): 228 to 1,535 s each on 16 vCPUs (AMD EPYC, Intel Xeon).", "levels of the glass in our DFT code, once with HSE06 and twice with dielectric-dependent PBE0, 6 runs (120 atoms): 412 to 1,030 s each on 16 vCPUs (AMD EPYC, Intel Xeon).", "melt and quench of the insulator on the channel with PET-MAD, 10 runs (304 atoms): 596 to 3,582 s each on 16 vCPUs (AMD EPYC, Intel Xeon).", "r²SCAN relaxation of the stack in our DFT code, 10 runs (394 atoms): 591 to 1,697 s each on 16 vCPUs (Intel Xeon)."]}